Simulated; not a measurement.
{"formula": "NaLi2MnH6", "space_group": "R3", "property": "relaxed structure and formation energy", "method": {"name": "r²SCAN", "program": "dft", "known_error": "On compounds other than oxides and halides in our tests, it missed measured formation enthalpies by 0.06 eV per atom and volumes by 1.6% on average. Its competing phases and elements may have used any of our builds. Put on one zero, their energies agreed within 0.13 meV per atom in nine of ten, but about one magnetic run in fifty ended in another state."}, "notes": ["A learned potential took the relaxation's first steps, and DFT finished it. No distortion of lower symmetry was looked for, except any that an order of spins or orbitals brings, so the crystal may be unstable against one.", "The hull is built from a list of measured and predicted phases of these elements, in the same method. Most of those were relaxed by a learned potential and then loosely by DFT, which in a few left the potential's cell as it was.", "In our tests the cohesive energies of 22 transition metals missed by 0.4 eV per atom on average, and a compound carries its elements' errors in proportion.", "The formation energy leaves out zero-point energy, which matters with so much hydrogen.", "A label such as Li1 counts that element's sites, in the structure's order.", "The formation energy is relative to bcc Na, bcc Li, antiferromagnetic δ-Mn (lower in r²SCAN than its usual form) and H₂ molecules.", "Our list of phases has no other structure of this formula, so none was compared.", "r²SCAN can choose the wrong magnetic order, or give one to a crystal that really has none."], "caution": "Some of these results are doubtful; see the notes after them.", "values": {"formation_energy_eV_per_atom": -0.233, "energy_above_hull_meV_per_atom": 44, "cohesive_energy_eV_per_atom": 2.38, "band_gap_eV": 0.69, "gap_is_direct": false, "least_direct_gap_eV": 0.79, "density_g_per_cm3": 1.8, "volume_Å3_per_atom": 9.01, "magnetic_order": "ferromagnetic", "kind_of_order_is_decided_in_this_method": false, "net_moment_μB_per_formula_unit": 2.0, "dimensions_of_bonding": 3, "is_polar": true, "nearest_neighbours_Å": {"Mn–H": 1.62, "Li–H": 1.91, "Na–H": 2.15}, "neighbours": {"Na": "6 H (3 at 2.15 and 3 at 2.59 Å) [NaH₆ octahedron, uneven bonds, angles 70 to 114°]", "Li1": "6 H (3 at 1.91 and 3 at 2.00 Å)", "Li2": "6 H (3 at 1.91 and 3 at 2.10 Å)", "Mn": "6 H (3 at 1.62 and 3 at 1.66 Å) [MnH₆ octahedron, angles 82 to 98°]", "H1": "1 Mn at 1.66 Å, 2 Li at 1.91 and 2.00 Å and 1 Na at 2.59 Å", "H2": "1 Mn at 1.62 Å, 2 Li at 1.91 and 2.10 Å and 1 Na at 2.15 Å"}, "shortest_distances_of_other_pairs_Å": {"Li–Mn": 2.75, "Na–Li": 2.94, "Na–Mn": 3.23, "Li–Li": 3.33}, "lowest_mixture_of_other_formulas": [{"formula": "NaMnH3", "space_group": "R-3m", "share_of_atoms": 0.5, "formation_energy_eV_per_atom": -0.179, "structure_is_from": "Alexandria"}, {"formula": "LiH", "space_group": "Fm-3m", "share_of_atoms": 0.4, "formation_energy_eV_per_atom": -0.468, "structure_is_from": "the Materials Project"}, {"formula": "H2", "share_of_atoms": 0.1}], "energy_above_that_mixture_meV_per_atom": 44}, "structure": {"cell": {"a": 4.88, "c": 13.113}, "sites": [["Na", "3a", 0, 0, 0], ["Li", "3a", 0, 0, 0.2244], ["Li", "3a", 0, 0, 0.7559], ["Mn", "3a", 0, 0, 0.5462], ["H", "9b", 0.0421, 0.3724, 0.1477], ["H", "9b", 0.1195, 0.7313, 0.2932]], "relaxed_in": "r²SCAN", "before_relaxation": {"source": "a calculated one from the Alexandria database", "space_group": "R3", "cell": {"a": 4.758, "c": 13.301}, "sites": [["Na", "3a", 0, 0, 0], ["Li", "3a", 0, 0, 0.2212], ["Li", "3a", 0, 0, 0.7613], ["Mn", "3a", 0, 0, 0.5497], ["H", "9b", 0.0759, 0.3706, 0.1414], ["H", "9b", 0.1534, 0.774, 0.2985]]}}, "notes_on_the_results": {"notes": ["Opposed spins lay about as low or lower in the rougher runs, and that order may not have been relaxed in the structure by which parallel spins then gained, so the kind of order isn't decided.", "Through its 6 H, Na shares a face with 1 Li, edges with 3 Li, and corners with 3 Li and 6 Mn. Through its 6 H, Li1 shares a face with 1 Na, edges with 3 Mn, and corners with 3 Na and 6 Li (Li–H–Li 117 to 146°). Through its 6 H, Li2 shares a face with 1 Mn, edges with 3 Na, and corners with 6 Li (Li–H–Li 117 to 146°) and 3 Mn. Through its 6 H, Mn shares a face with 1 Li, edges with 3 Li, and corners with 6 Na and 3 Li.", "A distortion to a lower symmetry strains the crystal by up to 1.6% and shifts atoms by up to 0.07 Å, which is averaged out in the structure that is given.", "The band gap is indirect, from the zone-boundary point k = (0.5, 0, 0.5) to a point near k = (0, 0.36, 1.18). Both edges of the gap belong to the minority spin. The least direct gap within one spin lies at a point near k = (0.41, −0.01, 1.27). Here k is in the reciprocal axes of the conventional cell.", "Without a U, the gap in r²SCAN of a compound with moments on an open d shell can be several times too narrow."]}, "run_times": {"relaxation_and_ground_state": ["The learned potential PET-OMat, first guess at the structure, which DFT may not use (10 atoms): 11 s on 4 vCPUs (AMD EPYC).", "r²SCAN single point, 7 runs (10 atoms, spin-polarised): from 25 s (100 k-points) to 1.9 min (7×7×7 k-mesh, light settings) on 4 vCPUs (Intel Xeon), summing to 6.2 min.", "r²SCAN single point, 4 runs (spin-polarised): from 11 s (10 atoms, 8×8×8 k-mesh, light settings) to 26 s (10 atoms, 10×10×10 k-mesh) on 16 vCPUs (Intel Xeon), summing to 69 s.", "r²SCAN relaxation (10 atoms, 448 k-points, spin-polarised, 7 steps): 62 s on 16 vCPUs (Intel Xeon).", "r²SCAN single point (10 atoms, 7×7×7 k-mesh, light settings): 11 s on 4 vCPUs (Intel Xeon).", "r²SCAN single point, 8 runs (spin-polarised): from 12 s (20 atoms, 224 k-points) to 65 s (20 atoms, 200 k-points, light settings) on 16 vCPUs, summing to 4.1 min.", "r²SCAN relaxation, 2 runs (20 atoms, spin-polarised): 45 s (108 k-points, 9 steps) and 3.6 min (224 k-points, 8 steps) on 16 vCPUs (Intel Xeon).", "r²SCAN single point with band energies, 2 runs (10 atoms, 448 k-points, spin-polarised): 22 s (bands at 67 k-points) and 40 s (bands at 656 k-points) on 16 vCPUs (Intel Xeon).", "Together these used 3.6 vCPU-hours."]}}